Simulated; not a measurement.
{"formula": "HfTiAuN", "space_group": "Cmcm", "property": "plasma frequency and Fermi velocity", "method": {"name": "r²SCAN", "program": "The DFT code and BoltzTraP2 26.3.1", "known_error": "In our tests on 28 metals, its plasma frequencies missed the measured ones by 13% in the median and were mostly too high, most of all in the magnets Fe and FeSn, at 1.7 and 2.6 times the measured."}, "notes": ["BoltzTraP2 interpolated the bands from 2185 irreducible k-points. The sums over the Fermi surface are at 300 K, without spin–orbit coupling. The plasma frequency is Drude's, unscreened. All electrons are taken to have one mean free path λ, which isn't calculated. Correlations that make electrons heavier are left out."], "values": {"plasma_frequency_eV": 3.18, "rms_fermi_velocity_1e5_m_per_s": 4.46, "resistivity_times_mean_free_path_1e-16_ohm_m2": 23.7, "lowest_plasma_frequency_eV": 2.33, "highest_plasma_frequency_eV": 3.89, "resistivity_times_mean_free_path_along_best_axis_1e-16_ohm_m2": 17.3, "resistivity_times_mean_free_path_along_worst_axis_1e-16_ohm_m2": 40.7}, "structure": {"cell": {"a": 3.122, "b": 17.064, "c": 4.313}, "sites": [["Hf", "4c", 0, 0.1122, 0.25], ["Ti", "4c", 0, 0.2837, 0.25], ["Au", "4c", 0, 0.4503, 0.25], ["N", "4c", 0, 0.7024, 0.25]], "relaxed_in": "r²SCAN", "starting_structure": "a calculated one from the Open Quantum Materials Database"}, "ground_state": {"method": "r²SCAN", "program": "dft", "energy_above_hull_meV_per_atom": 0, "magnetic_order": "none"}, "notes_on_the_results": {"notes": ["The plasma frequency is 3.89 eV along a, 3.11 along c and 2.33 along b, with a root mean square of 3.18. On their own k-mesh, these sums have 0.28 states per eV and atom at the Fermi level.", "The resistivity times λ is 17.3 × 10⁻¹⁶ Ω m² along a, 22.7 along c and 40.7 along b, with a harmonic mean of 23.7."]}, "run_times": {"this_property": ["r²SCAN single point with band energies (8 atoms, 450 k-points, bands at 125 k-points): 22 s on 4 vCPUs (AMD EPYC).", "r²SCAN single point with band energies, 6 runs (8 atoms, 450 k-points): from 11 s (bands at 330 k-points) to 33 s (bands at 2,185 k-points) on 16 vCPUs (AMD EPYC), summing to 1.7 min.", "BoltzTraP2, band interpolation and Boltzmann transport, 4 runs (8 atoms, 4 bands): from 4 s (125 irreducible k-points) to 41 s (2,185 irreducible k-points) on 4 vCPUs (AMD EPYC), summing to 56 s.", "Together these used 32 vCPU-minutes."]}}